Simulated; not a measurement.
{"formula": "GaSe", "space_group": "P6_3/mmc", "property": "point defect", "of": {"defect": "S on Se's site"}, "method": {"name": "HSE06 supercell at one k-point, with the atoms held where r²SCAN+rVV10 left them after a search in PBEsol, and corrected for its size", "program": "VASP 6.6.1, with our DFT code for the band gap and the permittivities, and pydefect 0.10.1 for the correction", "known_error": "This sort of defect wasn't checked systematically, but donors' levels deeper than 0.1 eV were 0.3 eV from measured ones on average, and anion vacancies' 0.5 eV."}, "notes": ["Charges from +2 to −2 were calculated, in a supercell of 56 atoms whose images lie 9.9 Å apart. There, at one mean-value k-point, away from Γ, VASP relaxed 14 defect structures with PBEsol, and then, with r²SCAN+rVV10, the best at each charge that the defect held. A relaxation stops, often at its first step in the second functional, once it is predicted to gain under 4 meV more in the first or 8 meV in the second, and that gain is counted. One that runs out of steps may have up to 50 meV left. The size correction (after Kumagai and Oba) uses a static permittivity of 6.0 to 10.3 by axis.", "VASP then ran HSE06 on one of the defect's structures and on the perfect cell, with the atoms held. Those are the states that were stable in r²SCAN or might become so, and the hybrid hasn't tested any other charge. The valence-band top is the perfect cell's highest level, moved by r²SCAN's step from its k-point to the true top, and the gap of 1.9 eV is HSE06's by our DFT code.", "An electron that might trap itself beside it wasn't sought. Only the nearest neighbours are listed, so longer bonds may be left out.", "The remaining notes are on the crystal's structure and ground state.", "The gap in r²SCAN+rVV10 is typically 20 to 30% too narrow, by our tests."], "structure": {"cell": {"a": 3.754, "c": 16.115}, "sites": [["Ga", "4f", "1/3", "2/3", 0.1745], ["Se", "4f", "1/3", "2/3", 0.6027]], "relaxed_in": "r²SCAN+rVV10", "starting_structure": "a measured one from the Crystallography Open Database"}, "values": {"host_band_gap_eV": 1.88, "stable_charges": [0], "transition_levels": []}, "ground_state": {"method": "r²SCAN+rVV10", "program": "our DFT code", "energy_above_hull_meV_per_atom": 0, "magnetic_order": "none"}, "notes_on_the_results": {"notes": ["The defect is neutral at every Fermi level, with no level found in the gap. No positive state was found to be stable in the gap. No negative state was found to be stable in the gap.", "Counting from the valence-band top, the study from r²SCAN+rVV10's energies, in the same gap, has no level in the gap.", "At a charge of 0, it has 3 Ga at 2.36 Å, where Se had 3 Ga at 2.46 Å."]}, "run_times": {"this_property": ["Our DFT code, r²SCAN single point, 2 runs (8 atoms): 7 s (72 k-points) and 7 s (300 k-points) on 4 vCPUs (AMD EPYC).", "Our DFT code, r²SCAN single point with band energies, 3 runs (8 atoms): from 6 s (72 k-points, bands at 8 k-points) to 11 s (72 k-points, bands at 56 k-points) on 4 vCPUs (AMD EPYC), summing to 23 s.", "Our DFT code, HSE06 single point with band energies (8 atoms, 98 k-points, bands at 3 k-points): 51 s on 16 vCPUs (AMD EPYC).", "Our DFT code, r²SCAN DFPT Γ-point phonons, permittivity and Born charges with their ground state (8 atoms, 128 k-points, 432-point k-mesh for the density and further k-points of its own for the field's response): 32 s on 16 vCPUs (AMD EPYC).", "pydefect, finite-size charge corrections, 13 runs: 2 to 3 s each on 4 vCPUs (AMD EPYC), summing to 33 s.", "Its runs, timed or not, include those on the perfect crystal, and the semilocal search for the defect's structures."]}}